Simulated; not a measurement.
{"film": "amorphous In–Ga–Zn oxide (In:Ga:Zn = 2:1:3)", "defect": "two H in an oxygen vacancy", "method": "Plane-wave PAW DFT in VASP 6.6.1, with the potentials In_d, Ga_d_GW, Zn, O and H, at 450 eV, in a periodic amorphous cell of about 72 metal atoms, made self-consistent at the one k-point (¼, ¼, ¼). Each run begins with a rough one in PBEsol, which in a charged cell gives a BRMIX warning, as it starts from neutral atoms. Every run is a single point at a structure that r²SCAN relaxed in our DFT code, in a cell that a learned potential had quenched. A defect's structure is a minimum from a search about one site. It needn't be the lowest there, nor its charge the stable one. The cell has one defect for about 100 O, and a uniform background cancels any charge. Its O are matched to the perfect film's by the least movement, which also names any vacant site, and a distance from the defect is from the nearest of that site and its H. r²SCAN and LAK are meta-GGAs, and HSE06 is a screened hybrid. A quadrupole coupling, as NMR sees it, is C_Q = eQV_zz/h, where V_zz is the largest principal value in size of the electric field gradient at the nucleus, with the atoms at rest and no spin. η is that tensor's asymmetry, from 0 to 1, and near 1 the sign of C_Q means little. Q is 2.85783 for ²H, −25.58 for ¹⁷O, 772 for ¹¹⁵In, 107 for ⁷¹Ga and 122 for ⁶⁷Zn, in mb (Pyykkö, Mol. Phys. 116, 1328, 2018), the last good to 8%. The cores are frozen, so their polarisation is left out. The atoms described are any H, any hydroxyl's O, the nearest metal to any H on metal and, where electrons are trapped, the nearby metal or pair of metals whose spheres gain most s electrons in r²SCAN. Beside an H, those must also match the metals that hold the electrons in our DFT code. If that leaves no O or no metal, the most changed one is added, which is that within 4 Å whose 1s level the defect moves most, up or down. In, Ga and Zn count as bonded to O within 2.65, 2.35 and 2.5 Å, and to H within 2.45, 2.2 and 2.25, and H to O within 1.3.", "film's_making": "The film is modelled by 7 cubic, periodic and stoichiometric cells of 162 atoms, with no surface and no hydrogen of their own. A learned potential cooled each from a melt, at 10 K/ps from 1,900 to 700 K, at no pressure. 3 more of this film's cells were dropped for beginning to crystallise. r²SCAN relaxed the cells to zero pressure, though a cube keeps a shear stress of about 1 GPa, and aged them: it put a vacancy (neutral, and +2) or a proton at each O, or a hydride beside each metal atom, relaxed, undid that and relaxed again, and kept any form that was over 0.04 eV lower with no O–O or metal–metal bond. A wider search can still find lower ones. A sputtered or ALD film isn't made so, and its structure may differ.", "known_errors": "Against PySCF's r²SCAN with all electrons in 11 small molecules, the gradients at In, Ga and Zn were on average 10 to 12% too small with the usual potentials, and 2 to 4% with semicore ones, which free the next s and p shells. With either they were about 4% too small at O, and 3% too large at H. In four cells of amorphous InGaZnO₄, semicore potentials raised In's by 10%, Ga's by 9% and Zn's by 4%. No value here is corrected for that. In five defects' cells with the usual potentials, a cutoff of 600 eV or four k-points moved an element's in r²SCAN by under 1% on average. No larger cell was tried, and no second code has repeated a film.", "lab_check": "Against seven measured couplings of Zn, Ga and O in crystalline oxides and hydroxides, r²SCAN's median miss was 20%, which misses our bar of 15%, LAK's 20% and HSE06's 18%. r²SCAN's were 20 to 26% too small at three Ga, 43% at the one Zn, and up to 17% too large at three O. With semicore potentials, which we tried afterwards, its median miss was 18%. We found none at In or H, or in a film.", "series": "Quadrupole couplings: pairs of H in oxygen vacancies in amorphous In–Ga–Zn oxide (In:Ga:Zn = 2:1:3)", "cell": {"name": "cell 4, site 109", "atoms_with_no_defect": "In24 Ga12 Zn36 O90", "side_Å": 12.63, "film's_density_g/cm³": 6.06}, "charge": "+2", "hydrogen_is": "one H on metal and a hydroxyl", "metals_about_the_vacant_site_in_the_perfect_film": "GaZn3", "atoms_within_4_Å_of_the_defect_or_described_below,_by_their_numbers_in_this_cell,_xyz_in_Å": "the vacant site: -0.30 0.23 -0.31; H 161: 0.00 0.00 0.00; H 162: -2.54 2.18 0.35; O 150: -2.63 2.14 -0.64; O 156: -2.37 2.61 1.91; Zn 55: 1.59 0.04 -0.43; Zn 36: -0.30 -0.19 1.64; O 126: -0.97 0.31 -2.49; Zn 47: -2.13 -0.69 -1.41; Ga 30: -1.14 3.05 -1.30; Ga 35: -3.08 1.06 2.63; O 113: -0.07 3.15 0.20; Ga 29: -0.51 2.91 1.95; Zn 49: -3.52 4.22 1.83; In 6: -4.39 3.16 -1.38; O 89: -2.25 -0.27 1.73; O 76: 0.02 -2.12 1.93; O 91: 2.67 -1.13 0.76; O 121: 0.22 1.37 2.71; O 151: 1.96 -0.55 -2.29; O 135: 2.35 1.82 -0.79; O 118: -5.06 4.00 0.55; Zn 50: -0.58 -3.06 0.33; O 102: -2.05 -2.48 -0.87; O 122: -4.95 1.06 2.45; Zn 44: 0.36 -0.57 -3.60; O 160: -5.65 1.59 -1.05; O 139: -1.53 4.91 -1.60; O 130: 0.64 -3.23 -1.25; O 82: 0.04 2.90 -2.69; O 83: -3.08 2.99 -3.12; O 117: -3.09 5.83 0.89; Zn 58: 1.84 -2.68 2.06; In 9: -5.90 0.15 0.57; In 7: 2.02 2.09 -2.90; Zn 57: 1.81 -2.46 -2.57", "nuclei": [{"nucleus": "²H of atom 161", "is": "an H on metal", "neighbours_(and_how_many_O_each_metal_has)": "Zn at 1.65 Å (3 O), Zn at 1.67 Å (3 O); nearest O at 2.69 and 2.85 Å", "C_Q_MHz": {"r²SCAN": 0.057, "LAK": 0.059, "HSE06": 0.059}, "η": {"r²SCAN": 0.62, "LAK": 0.62, "HSE06": 0.63}}, {"nucleus": "²H of atom 162", "is": "a hydroxyl's H", "neighbours_(and_how_many_O_each_metal_has)": "nearest O at 0.996 and 1.63 Å; its O has Ga at 1.87 Å (4 O), In at 2.17 Å (5 O)", "C_Q_MHz": {"r²SCAN": 0.2, "LAK": 0.198, "HSE06": 0.2}, "η": {"r²SCAN": 0.08, "LAK": 0.08, "HSE06": 0.08}}, {"nucleus": "¹⁷O of atom 150", "is": "a hydroxyl's O", "neighbours_(and_how_many_O_each_metal_has)": "Ga at 1.87 Å (4 O), In at 2.17 Å (5 O); H at 0.996 Å", "from_the_defect_Å": 1.0, "in_the_perfect_film": "Ga at 1.85 Å (4 O), Zn at 2.16 Å (5 O), In at 2.22 Å (5 O), In at 2.35 Å (6 O)", "moved_from_there_Å": 0.86, "in_the_perfect_film_in_r²SCAN": {"C_Q_MHz": 3.06, "η": 0.41}, "C_Q_MHz": {"r²SCAN": -4.08, "LAK": -4.24, "HSE06": -4.16}, "η": {"r²SCAN": 0.89, "LAK": 0.78, "HSE06": 0.93}}, {"nucleus": "⁶⁷Zn of atom 55", "is": "the nearest metal to an H on metal", "neighbours": "O at 1.96, 1.99 and 1.99 Å; H at 1.65 Å; nearest metal Zn at 2.81 Å", "from_the_defect_Å": 1.65, "in_the_perfect_film": "O at 1.93, 1.97, 1.98 and 1.99 Å; nearest metal Zn at 2.96 Å", "moved_from_there_Å": 0.2, "in_the_perfect_film_in_r²SCAN": {"C_Q_MHz": -9.8, "η": 0.88}, "C_Q_MHz": {"r²SCAN": -9.4, "LAK": -9.6, "HSE06": -10.0}, "η": {"r²SCAN": 0.98, "LAK": 0.99, "HSE06": 0.95}}], "other_atoms_within_4_Å": {"columns": "the atom (and its neighbours), its distance from the defect in Å, C_Q in MHz in the perfect film in r²SCAN, the same here in r²SCAN, LAK and HSE06, and η here in r²SCAN", "rows": ["O 156 (Ga2Zn) 1.63 4.74 3.79 3.59 3.93 0.57", "Zn 36 (3 O and 1 H, was 4 O) 1.67 -7.2 11.6 11.7 11.8 0.56", "O 126 (InZn2, was In2Zn2) 2.28 2.17 3.58 3.39 3.76 0.27", "Zn 47 (3 O, was 5 O) 2.33 -13.1 39.7 40.5 40.5 0.81", "Ga 30 (4 O) 2.33 16.9 -19.6 -19.6 -20.3 0.50", "Ga 35 (4 O) 2.60 -13.5 -11.1 -11.1 -11.7 0.52", "O 113 (InGa2) 2.65 4.52 5.21 4.81 5.46 0.50", "Ga 29 (4 O) 2.68 5.2 11.6 11.5 12.0 0.27", "Zn 49 (4 O) 2.70 -18.8 -21.3 -21.6 -22.4 0.29", "In 6 (5 O) 2.72 256 236 233 250 0.67", "O 89 (GaZn2) 2.83 4.57 4.08 3.68 4.30 0.41", "O 76 (Zn4) 2.87 3.52 2.86 2.75 2.90 0.38", "O 91 (InZn3, was InZn2) 2.99 5.05 3.69 3.50 3.82 0.49", "O 121 (InGaZn) 3.04 5.74 5.60 5.19 5.83 0.20", "O 151 (Zn4) 3.06 -3.29 -2.47 -2.40 -2.55 0.59", "O 135 (In2Zn2) 3.07 -2.83 2.89 2.76 3.02 0.54", "O 118 (InGaZn2, was InGaZn) 3.12 -5.21 -3.64 -3.51 -3.77 0.85", "Zn 50 (4 O) 3.13 13.4 15.2 15.5 15.9 0.64", "O 102 (In2Zn2) 3.27 1.56 1.54 1.42 1.55 0.46", "O 122 (InGaZn2) 3.39 1.77 1.82 1.71 1.93 0.48", "Zn 44 (4 O) 3.45 20.3 18.5 18.8 18.7 0.29", "O 160 (In2Zn) 3.46 -3.57 -3.94 -3.73 -4.23 0.23", "O 139 (InGaZn2, was InZn2) 3.51 -3.48 -2.08 -1.93 -2.18 0.63", "O 130 (In2Zn2, was InZn3) 3.52 -1.24 2.01 1.88 2.10 0.46", "O 82 (In2Ga, was In3Ga) 3.59 2.11 4.56 4.33 4.73 0.93", "O 83 (In3) 3.60 5.34 4.71 4.39 4.98 0.47", "O 117 (Zn4) 3.73 -1.43 -1.47 -1.31 -1.55 0.30", "Zn 58 (4 O) 3.85 28.0 30.9 31.6 31.6 0.31", "In 9 (6 O) 3.94 192 143 140 152 0.49", "In 7 (6 O) 3.95 212 243 242 255 0.14", "Zn 57 (4 O, was 5 O) 3.99 -22.0 39.4 40.2 40.2 0.46"]}, "run_times": ["r²SCAN ground state, with core levels and field gradients, in VASP, 2 runs (162 to 163 atoms): 672 to 721 s each on 16 vCPUs (AMD EPYC, Intel Xeon).", "LAK ground state, with core levels and field gradients, in VASP (163 atoms): 892 s on 16 vCPUs (AMD EPYC).", "HSE06 ground state, with core levels and field gradients, in VASP (163 atoms): 3,341 s on 16 vCPUs (AMD EPYC)."]}